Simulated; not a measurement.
{"formula": "Sc2W3O12", "space_group": "Pbcn", "property": "point defect", "of": {"defect": "N on O's site", "site": ["O", "8d", 0.0275, 0.3216, 0.4247]}, "method": {"name": "r²SCAN supercell at one k-point, searched from several starting structures in PBEsol, corrected for its size, and set against HSE06's band edges", "program": "VASP 6.6.1, with our DFT code for the band edges and the permittivity, and pydefect 0.10.1 for the correction", "known_error": "Twenty-four acceptors' levels were 0.26 eV from measured ones on average, and mostly too deep; formation energies were 0.5 eV off for Schottky and Frenkel pairs, nearly all in halides, and a like calculation of neutral oxygen vacancies was 0.8 eV off."}, "notes": ["Only the nearest neighbours are listed, so longer bonds may be left out.", "The remaining notes are on the crystal's structure and ground state.", "In a wide-gap oxide of Ti, V, Nb, Ta, Mo or W, the gap in r²SCAN is typically 0 to 15% below the measured edge of absorption, by our tests."], "caution": "Some of these results are doubtful; see the notes after them.", "values": {"stable_charges": null, "transition_levels": null, "formation_energy_with_fermi_level_at_valence_band_top_eV": null, "formation_energy_with_fermi_level_in_mid_gap_eV": null}, "structure": {"cell": {"a": 13.365, "b": 9.621, "c": 9.718}, "sites": [["Sc", "8d", 0.119, 0.2493, 0.0342], ["W", "4c", 0, 0.9755, 0.25], ["W", "8d", 0.1444, 0.3959, 0.3809], ["O", "8d", 0.0275, 0.3216, 0.4247], ["O", "8d", 0.0604, 0.1301, 0.8742], ["O", "8d", 0.0904, 0.0828, 0.1689], ["O", "8d", 0.1397, 0.4219, 0.9081], ["O", "8d", 0.1692, 0.3634, 0.2044], ["O", "8d", 0.2392, 0.3212, 0.4853]], "relaxed_in": "r²SCAN", "starting_structure": "a measured one from the Crystallography Open Database"}, "ground_state": {"method": "r²SCAN", "program": "our DFT code", "energy_above_hull_meV_per_atom": 0, "magnetic_order": "none"}, "notes_on_the_results": {"notes": ["Charges from +3 to −1 were calculated, in a supercell of 68 atoms whose images lie 9.6 Å apart. There, at one mean-value k-point, away from Γ, VASP relaxed 20 defect structures with PBEsol, and then, with r²SCAN, the best at each charge that the defect held. A relaxation stops, often at its first step in the second functional, once it is predicted to gain under 4 meV more in the first or 8 meV in the second, and that gain is counted. One that runs out of steps may have up to 50 meV left. The size correction (after Kumagai and Oba) uses a static permittivity of 7.2 to 7.7 by axis. Of three sites it is on the one that is lowest at a charge of −1, by 0.05 and 0.06 eV in PBEsol. Its other charges were started only there, and on another site its levels may differ. Of the six sites that O has, only three were calculated.", "The band edges are HSE06's, by our DFT code, 5.7 eV apart. Aligned by the mean electrostatic potential, HSE06's valence-band top lies 0.69 eV below r²SCAN's, and its conduction-band bottom 0.50 eV above r²SCAN's, whose gap is 4.56 eV with the supercell's settings. These values leave out spin–orbit coupling, which hardly changes the ground state's gap. Unless it is said below, a deep level stays put while those edges move, so its depth changes by that edge's shift.", "The defect's levels aren't settled, since at a charge of +3 the whole cell rearranged. Started from the same rearrangement, the perfect supercell gains nothing that matters in PBEsol, so the rearrangement is the defect's own, and reaches too far for this cell.", "The study goes on without counting those runs of the defect, so none of the numbers below is settled. As the Fermi level rises through the gap, the defect's charge goes from +2 to 0, then −1. (+2/0) lies 2.06 eV above the valence-band top and 3.69 eV below the conduction-band bottom. It takes more than one electron at once (negative U), and there the charge +1 lies 0.58 eV higher. (0/−1) lies 2.54 eV above the valence-band top and 3.20 eV below the conduction-band bottom. A missing state could only deepen the acceptor level.", "At a charge of −1, it has 1 W at 1.75 Å and 1 Sc at 2.08 Å, where O had 1 W at 1.77 Å and 1 Sc at 2.12 Å. At a charge of 0, with one unpaired electron and 65% of the atoms' spin on one N, it has 1 W at 1.84 Å and 1 Sc at 2.20 Å, where O had 1 W at 1.77 Å and 1 Sc at 2.12 Å. At a charge of +2, with one unpaired electron and 85% of the atoms' spin on one N and one O, it has 1 O at 1.35 Å and 1 W at 1.97 Å, where O had 1 W at 1.77 Å and 1 Sc at 2.12 Å (of which 1 Sc is now 3.44 Å away), and lies 1.4 Å off the site, and one W atom has moved 1.0 Å away from the defect's site.", "Formation energy, not settled: 3.17 eV with the Fermi level in mid-gap (−0.61 eV at the valence-band top and 0.29 eV at the conduction-band bottom), under the conditions of growth that favour the defect most, with chemical potentials, counted from the elements at 0 K, of −1.03 eV for N and −2.69 eV for O, in equilibrium with N₂ gas at 1000 K and 1 bar, solid Sc₂WO₆ (structure by analogy) and solid W₁₇O₄₇ from the Materials Project. Where the energy is below zero, the defect would form until it had moved the Fermi level.", "At a charge of 0 the defect can capture an electron from the conduction-band bottom, which frees 3.20 eV. Its luminescence isn't settled, since its levels aren't, so these numbers are only for information. The atoms then move, by 2.3 amu^½ Å in mass-weighted distance, and give 1.04 eV to phonons, so the emission peaks at 2.16 eV. Of that relaxation, 0.34 eV is the correction for the cell's size, mostly for the ions' polarisation beyond it. The motion and its forces are only those within the cell. By the forces that set off that motion, the phonons' mean energy is 78 meV, and so the Huang–Rhys factor is 13. That makes the band 0.67 eV wide at half its height in the cold, and 0.71 eV at 300 K. The two states' parabolas cross 1.1 eV up, which is the classical barrier to capture without light. Any error in HSE06's gap passes into these energies.", "At a charge of +3 at least one starting structure didn't settle, or rearranged the whole cell, and is left out.", "These further numbers aren't settled. Another state at a charge of +3 isn't counted, since the whole cell rearranged. If it is counted, then by r²SCAN's own states, at +3, +2, +1, 0 and −1, (+3/+2) lies 0.73 eV above the valence-band top."]}, "run_times": {"this_property": ["Our DFT code, r²SCAN single point (68 atoms, 8 k-points): 11 s on 16 vCPUs (AMD EPYC).", "Our DFT code, HSE06 single point with band energies (68 atoms, 4 k-points, bands at 3 k-points): 7.9 min on 32 vCPUs (Intel Xeon).", "Our DFT code, r²SCAN single point with band energies (68 atoms, 3×3×3 k-mesh, bands at 4 k-points): 22 s on 16 vCPUs (AMD EPYC).", "Our DFT code, r²SCAN DFPT Γ-point phonons, permittivity and Born charges with their ground state (68 atoms, 8 k-points, further k-points of its own for the field's response): 5.4 min on 16 vCPUs (AMD EPYC).", "pydefect, finite-size charge corrections, 25 runs: 2 to 3 s each on 4 vCPUs, summing to 58 s.", "Its runs, timed or not, include those on the perfect crystal, and any on an element, but not those behind its hull of competing phases."]}}